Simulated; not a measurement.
{"formula": "NbTcO4", "space_group": "I4_1md", "property": "altermagnetism and spin splitting", "method": {"name": "r²SCAN", "program": "dft", "known_error": "Its classing of a given order agreed with a second analysis for all 137 antiferromagnets in our tests, and r²SCAN overstated the largest splitting by 40% in the one metal that we set against photoemission (Yang et al., arXiv:2405.12575)."}, "notes": ["The remaining notes are on the crystal's structure and ground state.", "r²SCAN can choose the wrong magnetic order, or give one to a crystal that really has none."], "caution": "The crystal's structure or ground state is in some doubt; see the notes after the results.", "values": {"is_altermagnet": true, "largest_spin_moment_within_a_sphere_μB": 1.03, "wave_type": "d", "mean_splitting_in_the_top_1_eV_of_filled_states_eV": 0.105, "mean_splitting_in_the_bottom_1_eV_of_empty_states_eV": 0.11, "largest_splitting_in_those_filled_states_eV": 0.442, "is_clearly_below_other_sorts_of_order": true, "best_other_order_less_best_altermagnet_meV_per_magnetic_atom": 47}, "structure": {"cell": {"a": 6.864, "c": 5.757}, "sites": [["Nb", "4a", 0, 0, 0], ["Tc", "4a", 0, 0, 0.466], ["O", "8b", 0, 0.285, 0.4746], ["O", "8b", 0, 0.2972, 0.9822]], "relaxed_in": "r²SCAN", "starting_structure": "a calculated one from the Alexandria database"}, "ground_state": {"method": "r²SCAN", "program": "dft", "energy_above_hull_meV_per_atom": 8, "magnetic_order": "antiferromagnetic"}, "notes_on_the_results": {"notes": ["In the calculated order, spins are opposed in all of the Tc–Tc pairs at 3.72 Å. The real crystal's pattern can be another.", "It is an altermagnet, of d-wave type. No translation or inversion takes one spin's atoms to the other's, but a fourfold screw rotation does. So the two spins' bands are split, with a sign that changes across two surfaces through Γ. Of the orders that were searched, the best that isn't an altermagnet lies 52 meV per Tc higher. That compares the best order of each sort on the structure and k-points of the search's rougher runs, and so leaves out what each gains by relaxing. An order that alternates from cell to cell is no altermagnet. For each of the 3 distinct ways to double the cell, the one that is most like this order was also run, with no atom moved from this order's own relaxed structure. The lowest of those, which alternates across the (101) planes, lies 47 meV per Tc higher. The energy that is given for the best other order counts the lowest of the doubled cells too.", "The splittings leave out spin–orbit coupling, and are between each band and the same band of the other spin at its k-point. A mean splitting is over a mesh of 1,009 k-points that is skewed to keep off the planes where symmetry allows no splitting. The largest splitting found in the top 1 eV of the filled states is 0.44 eV, between −1.43 and −0.99 eV from the valence top, at a point near k = (0.55, 0.03, 0.18). Bands are paired in order of energy, which understates a splitting where they cross. Here k is in the reciprocal axes of the conventional cell.", "The remaining notes are on the crystal's structure and ground state.", "Without a U, the gap in r²SCAN of a compound with moments on an open d shell can be several times too narrow."]}, "run_times": {"this_property": ["r²SCAN single point with band energies (12 atoms, 7×7×7 k-mesh, bands at 504 k-points, spin-polarised): 50 s on 16 vCPUs (Intel Xeon).", "r²SCAN single point (12 atoms, 6×6×6 k-mesh, spin-polarised): 33 s on 4 vCPUs (Intel Xeon).", "r²SCAN single point, 3 runs (24 atoms, 108 k-points, spin-polarised): 18 to 23 s each on 16 vCPUs (Intel Xeon), summing to 60 s.", "Together these used 32 vCPU-minutes."]}}